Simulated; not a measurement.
{"material": "amorphous Ga₀.₈Ta₀.₂O₁.₇ on monolayer WS₂", "family": "amorphous insulators on monolayer channels", "design": {"channel": "WS2", "host": "Ga", "guest": "Ta", "share": 0.2, "nitrogen": 0}, "what": "one periodic stack of amorphous Ga₀.₈Ta₀.₂O₁.₇ and monolayer WS₂, with two interfaces", "formula": "Ga37Ta9W12H8O82S24", "method": "A stack is periodic, with one perfect trigonal prismatic sheet of 12 formula units between the two faces of a film of the insulator. The film was melted and quenched alone by the learned potential PET-MAD, with every mass set to 25 u, and four hydrogens on each face, which extra anions balance (two H₂O in an oxide). Restraints kept it within 21 Å, the anions apart, and each hydrogen on an anion near its face. That potential, with D3's dispersion, laid the sheet on the film and set the stack's height. Then r²SCAN+rVV10 relaxed its atoms for up to about eight steps at Γ, and r²SCAN at one other k-point lined up the sheet and the film's middle by the potentials at their atoms. The insulator's edges are medians over 6 cells of the glass alone, which PET-MAD quenched and r²SCAN relaxed. They are from PBE0 with 1/ε∞ of exact exchange, in one snapshot of PET-MAD's zero-point and 300 K vibrations. The sheet is cut from the 2H crystal, as r²SCAN+rVV10 relaxes that. Its edges are the free sheet's in HSE06, each moved as spin–orbit coupling moves r²SCAN's. The code is our DFT code, but for the crystal, the spin–orbit shifts and the glass's ε∞, which are VASP's.", "check_against_measurements": {"summary": "This method failed its check, against 20 barriers for holes by photoemission on MoS₂ and WS₂ of one or more layers. A change of insulator was 1.31 eV off (root mean square), where 0.5 was allowed and predicting no change gives 1.28. The values were 1.0 eV off, and the worst, one each of TiO₂ and ZnO, 2.5 eV. Three changes of channel on silica were 0.95 eV off, against 0.57. Six conduction edges by internal photoemission were from 0.4 eV too low to 1.4 eV too high. These figures are from before hydrogen was tethered to the anions in the melt. The channel's gap, which the barrier for electrons subtracts, is unchecked, as are the density, the permittivity and the bonds.", "properties": {}}, "caveats": ["The barriers rest on the dipoles of the film's faces, which the potential and the assumed amount of hydrogen set, and the standard errors leave that out. The potential feels no long-range field, and nothing keeps a film unpolarised. So a stack's barriers are for the film's middle, between faces whose own can differ by 2 eV. An insulator that is grown on a sheet may meet it quite differently, and its screening of the sheet's gap isn't included.", "A stack has a gap if r²SCAN gives it over 0.3 eV at its one k-point. The others are averaged in, and the mean is unsound if they are the majority.", "By our own rule, a cell is partly crystallised if its cations' strongest Bragg peak is over half a perfect crystal's. Glassy ones have 0.15 to 0.4 of it, and some lie between.", "The hybrid's gaps of these glasses can miss those of real films by about 2 eV either way. Silica's is 9.9 eV against a measured 8.9 (Afanas'ev and Stesmans, 2000).", "The quick quench leaves defects in some films, such as molecules of water, or silicon with under four anions."], "this_stack": {"electron_barrier_ev": 0.557, "hole_barrier_ev": 2.825, "r2scan_gap_at_one_k_point_ev": 2.196}, "mean_of_all_stacks": {"electron_barrier_ev": 0.358, "hole_barrier_ev": 3.028, "percent_with_a_gap": 100.0}, "partly_crystallised": false, "strongest_bragg_peak_of_the_cations": 0.328, "closest_pair_across_without_hydrogen": {"atoms": "S–O", "angstrom": 3.14}, "hydrogens_on_no_anion": 0, "oxygens_with_two_or_more_hydrogens": 1, "quench_ps": 15.6, "structure_from_learned_potential": {"lattice_angstrom": [[10.97, 0.0, 0.0], [-5.485, 9.5, 0.0], [0.0, 0.0, 25.227]], "sites_fractional": [["W", 0.1672, 0.6476, 0.0574], ["S", 0.8316, 0.3126, 0.9959], ["S", 0.8331, 0.3157, 0.1197], ["W", 0.3311, 0.9802, 0.0591], ["S", 0.9993, 0.6468, 0.9953], ["S", 0.9992, 0.6466, 0.1174], ["W", 0.1645, 0.1467, 0.0578], ["S", 0.8321, 0.8142, 0.995], ["S", 0.832, 0.8143, 0.1188], ["W", 0.3324, 0.4814, 0.0581], ["S", 0.9993, 0.1485, 0.9956], ["S", 0.9979, 0.1473, 0.1195], ["W", 0.4993, 0.8149, 0.0581], ["S", 0.1668, 0.4814, 0.9963], ["S", 0.1654, 0.4812, 0.1198], ["W", 0.4987, 0.3139, 0.0585], ["S", 0.1666, 0.9812, 0.9959], ["S", 0.1628, 0.9794, 0.12], ["W", 0.6659, 0.6481, 0.0572], ["S", 0.3323, 0.3142, 0.9963], ["S", 0.3318, 0.3142, 0.1198], ["W", 0.832, 0.9808, 0.0572], ["S", 0.4982, 0.6479, 0.9957], ["S", 0.5001, 0.648, 0.1196], ["W", 0.6658, 0.1473, 0.0588], ["S", 0.3329, 0.8158, 0.9963], ["S", 0.3316, 0.8137, 0.1203], ["W", 0.8314, 0.4795, 0.0569], ["S", 0.4981, 0.1453, 0.9984], ["S", 0.4988, 0.1481, 0.1209], ["W", 0.9983, 0.8146, 0.057], ["S", 0.6643, 0.4793, 0.9956], ["S", 0.6671, 0.4826, 0.1192], ["W", 0.9991, 0.3144, 0.0576], ["S", 0.6652, 0.9821, 0.996], ["S", 0.6664, 0.981, 0.1201], ["Ta", 0.7965, 0.5794, 0.4641], ["Ga", 0.8975, 0.3282, 0.3434], ["O", 0.4904, 0.0448, 0.6673], ["Ga", 0.3069, 0.8965, 0.6842], ["Ta", 0.6545, 0.2763, 0.817], ["O", 0.0869, 0.4046, 0.352], ["O", 0.2206, 0.6274, 0.4162], ["Ta", 0.3992, 0.6305, 0.6542], ["O", 0.0773, 0.2023, 0.6771], ["Ga", 0.8057, 0.5328, 0.3268], ["O", 0.4681, 0.2534, 0.5691], ["Ga", 0.596, 0.7254, 0.5311], ["Ta", 0.1094, 0.0368, 0.6875], ["Ga", 0.4597, 0.7543, 0.3426], ["O", 0.7661, 0.0861, 0.7293], ["Ga", 0.1392, 0.3562, 0.7263], ["O", 0.9385, 0.239, 0.5719], ["O", 0.2912, 0.8316, 0.7543], ["O", 0.2277, 0.0049, 0.8464], ["O", 0.0725, 0.9575, 0.5116], ["O", 0.8209, 0.1554, 0.3748], ["O", 0.5016, 0.0433, 0.2474], ["O", 0.9182, 0.8529, 0.6923], ["Ga", 0.4419, 0.0253, 0.4138], ["Ga", 0.7626, 0.2193, 0.4382], ["O", 0.964, 0.0494, 0.8604], ["O", 0.7739, 0.0781, 0.4729], ["O", 0.0958, 0.567, 0.8135], ["O", 0.9483, 0.7834, 0.8063], ["O", 0.1029, 0.0892, 0.4041], ["O", 0.5821, 0.4294, 0.4494], ["Ga", 0.1771, 0.6394, 0.5954], ["O", 0.8785, 0.6003, 0.7068], ["O", 0.5539, 0.3725, 0.8047], ["O", 0.5257, 0.9222, 0.3883], ["Ta", 0.2402, 0.107, 0.5662], ["O", 0.7687, 0.8996, 0.5444], ["O", 0.8001, 0.625, 0.391], ["Ga", 0.3181, 0.6497, 0.485], ["Ga", 0.643, 0.9032, 0.4364], ["O", 0.3121, 0.3821, 0.4086], ["O", 0.3147, 0.7873, 0.3198], ["O", 0.519, 0.3051, 0.6988], ["O", 0.7578, 0.0467, 0.6296], ["Ga", 0.8415, 0.417, 0.6941], ["Ga", 0.9632, 0.7256, 0.6504], ["O", 0.5341, 0.7985, 0.7022], ["Ga", 0.0659, 0.9846, 0.8218], ["O", 0.3299, 0.1647, 0.4822], ["Ga", 0.1836, 0.0332, 0.3531], ["O", 0.4198, 0.6806, 0.8114], ["O", 0.792, 0.1766, 0.8345], ["O", 0.6909, 0.5972, 0.3018], ["O", 0.7493, 0.4252, 0.5166], ["O", 0.6392, 0.6241, 0.7566], ["O", 0.2511, 0.5499, 0.7177], ["Ga", 0.2099, 0.2293, 0.4578], ["O", 0.3806, 0.0809, 0.3562], ["O", 0.8088, 0.4053, 0.8629], ["O", 0.7965, 0.8997, 0.4068], ["O", 0.759, 0.3355, 0.7561], ["O", 0.9734, 0.3648, 0.6839], ["O", 0.0226, 0.29, 0.7855], ["O", 0.989, 0.6831, 0.4803], ["O", 0.7268, 0.6819, 0.4954], ["O", 0.5901, 0.0668, 0.5535], ["O", 0.2501, 0.0427, 0.7332], ["O", 0.5183, 0.6994, 0.5966], ["Ga", 0.931, 0.0902, 0.4124], ["Ga", 0.2638, 0.6569, 0.7784], ["O", 0.1408, 0.8721, 0.6587], ["O", 0.923, 0.875, 0.3175], ["O", 0.3686, 0.5543, 0.3096], ["Ga", 0.5262, 0.2777, 0.4977], ["O", 0.2933, 0.3357, 0.7537], ["Ga", 0.1584, 0.7148, 0.3662], ["Ga", 0.6231, 0.9877, 0.6807], ["Ga", 0.5737, 0.7524, 0.7723], ["O", 0.7737, 0.3603, 0.3107], ["Ga", 0.8308, 0.7193, 0.7462], ["O", 0.2176, 0.2183, 0.3121], ["Ga", 0.014, 0.8004, 0.2785], ["O", 0.5514, 0.6797, 0.3932], ["O", 0.0455, 0.3603, 0.899], ["O", 0.9978, 0.5842, 0.6114], ["O", 0.0465, 0.2551, 0.4501], ["Ga", 0.3273, 0.9946, 0.791], ["Ga", 0.1364, 0.8663, 0.468], ["O", 0.5171, 0.8196, 0.4903], ["O", 0.2828, 0.1536, 0.64], ["O", 0.0063, 0.6468, 0.3181], ["Ta", 0.9697, 0.3859, 0.8421], ["Ga", 0.4836, 0.5192, 0.435], ["Ta", 0.4819, 0.4158, 0.741], ["Ga", 0.0753, 0.4353, 0.4339], ["O", 0.4643, 0.515, 0.6784], ["Ta", 0.7373, 0.7617, 0.342], ["O", 0.2054, 0.2585, 0.534], ["Ga", 0.4188, 0.9297, 0.534], ["O", 0.0218, 0.0502, 0.7607], ["O", 0.2872, 0.7387, 0.5403], ["Ga", 0.1245, 0.3602, 0.5537], ["Ta", 0.8587, 0.0821, 0.7897], ["Ga", 0.5217, 0.2211, 0.6358], ["O", 0.4292, 0.563, 0.4976], ["O", 0.2932, 0.9726, 0.5669], ["O", 0.5228, 0.2231, 0.8909], ["O", 0.5139, 0.0889, 0.8024], ["O", 0.1349, 0.8593, 0.3935], ["O", 0.627, 0.8167, 0.3052], ["O", 0.2256, 0.4976, 0.6074], ["O", 0.0463, 0.0095, 0.6055], ["Ga", 0.9163, 0.8722, 0.5587], ["Ga", 0.2421, 0.3839, 0.3422], ["Ga", 0.818, 0.5, 0.5817], ["O", 0.3081, 0.7528, 0.6461], ["O", 0.7421, 0.8861, 0.7979], ["O", 0.891, 0.4056, 0.4205], ["Ga", 0.367, 0.9708, 0.2957], ["O", 0.7264, 0.36, 0.6321], ["Ga", 0.7572, 0.0655, 0.553], ["O", 0.9237, 0.7265, 0.2183], ["O", 0.8463, 0.6919, 0.5912], ["O", 0.3271, 0.9142, 0.4668], ["O", 0.19, 0.9559, 0.2852], ["O", 0.5836, 0.1817, 0.4485], ["Ga", 0.9243, 0.2057, 0.6457], ["O", 0.137, 0.488, 0.5035], ["H", 0.2317, 0.2142, 0.2746], ["H", 0.9586, 0.672, 0.2008], ["H", 0.579, 0.1311, 0.2601], ["H", 0.4514, 0.5542, 0.296], ["H", 0.5352, 0.3044, 0.9103], ["H", 0.4223, 0.1632, 0.8838], ["H", 0.9891, 0.7252, 0.815], ["H", 0.0136, 0.127, 0.8849]]}, "structure_after_r2scan": {"lattice_angstrom": [[10.97, 0.0, 0.0], [-5.485, 9.5, 0.0], [0.0, 0.0, 25.227]], "sites_fractional": [["W", 0.2268, 0.6621, 0.0688], ["S", 0.8924, 0.3285, 0.0066], ["S", 0.8936, 0.3293, 0.1312], ["W", 0.3931, 0.9954, 0.0691], ["S", 0.0597, 0.662, 0.0066], ["S", 0.06, 0.6622, 0.1308], ["W", 0.226, 0.1617, 0.0687], ["S", 0.8929, 0.8289, 0.0065], ["S", 0.893, 0.8293, 0.131], ["W", 0.3929, 0.4958, 0.0687], ["S", 0.0593, 0.1623, 0.0064], ["S", 0.0598, 0.1624, 0.1309], ["W", 0.5596, 0.8289, 0.0691], ["S", 0.2263, 0.4957, 0.0063], ["S", 0.2265, 0.4954, 0.131], ["W", 0.5597, 0.3284, 0.0686], ["S", 0.2266, 0.9953, 0.0066], ["S", 0.2262, 0.9956, 0.1312], ["W", 0.7263, 0.6622, 0.0688], ["S", 0.3928, 0.3287, 0.0065], ["S", 0.3929, 0.3286, 0.1307], ["W", 0.8929, 0.9955, 0.0688], ["S", 0.5598, 0.6626, 0.0066], ["S", 0.5596, 0.6619, 0.1312], ["W", 0.7268, 0.1623, 0.0692], ["S", 0.3933, 0.829, 0.0067], ["S", 0.3929, 0.8286, 0.1313], ["W", 0.8925, 0.495, 0.0687], ["S", 0.5605, 0.1613, 0.007], ["S", 0.56, 0.1628, 0.1311], ["W", 0.0596, 0.8291, 0.0688], ["S", 0.7263, 0.4955, 0.0064], ["S", 0.7252, 0.4946, 0.1306], ["W", 0.0597, 0.3293, 0.0686], ["S", 0.7262, 0.9957, 0.0067], ["S", 0.7265, 0.9954, 0.1313], ["Ta", 0.7825, 0.5806, 0.4587], ["Ga", 0.8846, 0.3354, 0.3415], ["O", 0.4718, 0.0418, 0.6635], ["Ga", 0.2878, 0.8944, 0.6813], ["Ta", 0.6321, 0.2734, 0.8172], ["O", 0.0735, 0.4019, 0.3502], ["O", 0.2116, 0.6254, 0.4147], ["Ta", 0.3823, 0.6266, 0.6507], ["O", 0.0604, 0.2021, 0.673], ["Ga", 0.7869, 0.5339, 0.3137], ["O", 0.4539, 0.254, 0.5652], ["Ga", 0.5832, 0.7236, 0.5285], ["Ta", 0.096, 0.0365, 0.6838], ["Ga", 0.4444, 0.7526, 0.3401], ["O", 0.7412, 0.0775, 0.728], ["Ga", 0.124, 0.3533, 0.7229], ["O", 0.9228, 0.2379, 0.5683], ["O", 0.2719, 0.8257, 0.7513], ["O", 0.2204, 0.0079, 0.8422], ["O", 0.0584, 0.9597, 0.5077], ["O", 0.8087, 0.1585, 0.3712], ["O", 0.4893, 0.0335, 0.2457], ["O", 0.9036, 0.8575, 0.6874], ["Ga", 0.4286, 0.0258, 0.4105], ["Ga", 0.7487, 0.2163, 0.4349], ["O", 0.946, 0.0383, 0.855], ["O", 0.7594, 0.0748, 0.4695], ["O", 0.0766, 0.5559, 0.8102], ["O", 0.9415, 0.7839, 0.8012], ["O", 0.0884, 0.0898, 0.3988], ["O", 0.5683, 0.4297, 0.4451], ["Ga", 0.1596, 0.6385, 0.5931], ["O", 0.8535, 0.6018, 0.7052], ["O", 0.5343, 0.3693, 0.8039], ["O", 0.5125, 0.9229, 0.3855], ["Ta", 0.228, 0.1086, 0.562], ["O", 0.7544, 0.8984, 0.5427], ["O", 0.7846, 0.6252, 0.3858], ["Ga", 0.305, 0.6468, 0.4836], ["Ga", 0.6273, 0.8983, 0.4331], ["O", 0.2976, 0.3811, 0.4054], ["O", 0.2993, 0.7849, 0.3186], ["O", 0.5093, 0.3032, 0.6981], ["O", 0.7412, 0.0488, 0.6267], ["Ga", 0.8186, 0.4178, 0.6942], ["Ga", 0.9422, 0.7226, 0.6487], ["O", 0.5175, 0.7948, 0.6978], ["Ga", 0.0563, 0.9819, 0.818], ["O", 0.3172, 0.1649, 0.4782], ["Ga", 0.173, 0.035, 0.3491], ["O", 0.409, 0.6904, 0.8079], ["O", 0.7796, 0.1598, 0.8326], ["O", 0.6501, 0.5837, 0.3026], ["O", 0.7339, 0.4268, 0.513], ["O", 0.6154, 0.6151, 0.7524], ["O", 0.2351, 0.5463, 0.7152], ["Ga", 0.1953, 0.2273, 0.454], ["O", 0.3673, 0.0806, 0.3522], ["O", 0.7851, 0.3826, 0.8656], ["O", 0.7832, 0.8996, 0.4024], ["O", 0.751, 0.3404, 0.7593], ["O", 0.9503, 0.3637, 0.6822], ["O", 0.0031, 0.2808, 0.7809], ["O", 0.9755, 0.6842, 0.4751], ["O", 0.7134, 0.684, 0.49], ["O", 0.5756, 0.0659, 0.549], ["O", 0.2398, 0.0376, 0.7278], ["O", 0.5018, 0.6956, 0.5933], ["Ga", 0.9159, 0.0902, 0.4084], ["Ga", 0.2461, 0.6526, 0.7758], ["O", 0.1222, 0.8687, 0.6543], ["O", 0.9022, 0.8595, 0.3104], ["O", 0.356, 0.5527, 0.3073], ["Ga", 0.5153, 0.2797, 0.4941], ["O", 0.2761, 0.3317, 0.7509], ["Ga", 0.1485, 0.7148, 0.3678], ["Ga", 0.6043, 0.9853, 0.677], ["Ga", 0.5587, 0.7502, 0.7672], ["O", 0.7614, 0.3606, 0.305], ["Ga", 0.8103, 0.7365, 0.745], ["O", 0.2056, 0.2171, 0.308], ["Ga", 0.0043, 0.7858, 0.2799], ["O", 0.5356, 0.6834, 0.3922], ["O", 0.0342, 0.3526, 0.8944], ["O", 0.98, 0.5833, 0.6085], ["O", 0.0318, 0.2519, 0.4476], ["Ga", 0.3165, 0.9924, 0.7866], ["Ga", 0.1234, 0.8679, 0.4651], ["O", 0.5036, 0.8176, 0.4881], ["O", 0.2731, 0.1546, 0.6364], ["O", 0.9962, 0.6382, 0.3225], ["Ta", 0.9501, 0.3749, 0.8399], ["Ga", 0.4688, 0.5188, 0.4318], ["Ta", 0.4652, 0.4127, 0.7383], ["Ga", 0.063, 0.4329, 0.431], ["O", 0.4413, 0.5055, 0.6743], ["Ta", 0.7199, 0.7578, 0.3389], ["O", 0.1924, 0.2588, 0.5303], ["Ga", 0.404, 0.9278, 0.5306], ["O", 0.0183, 0.0525, 0.7565], ["O", 0.2717, 0.7368, 0.5378], ["Ga", 0.1092, 0.3578, 0.5509], ["Ta", 0.8474, 0.0781, 0.7848], ["Ga", 0.501, 0.2199, 0.6336], ["O", 0.4157, 0.56, 0.4952], ["O", 0.2781, 0.972, 0.5622], ["O", 0.4835, 0.1991, 0.8894], ["O", 0.5032, 0.0857, 0.798], ["O", 0.125, 0.8638, 0.3905], ["O", 0.6115, 0.8165, 0.3029], ["O", 0.2073, 0.4951, 0.6045], ["O", 0.0364, 0.0135, 0.6016], ["Ga", 0.9042, 0.8735, 0.5561], ["Ga", 0.2279, 0.382, 0.3388], ["Ga", 0.8007, 0.4986, 0.5788], ["O", 0.2907, 0.7497, 0.6437], ["O", 0.7471, 0.8693, 0.782], ["O", 0.8782, 0.4038, 0.4179], ["Ga", 0.3532, 0.9665, 0.2933], ["O", 0.7079, 0.3604, 0.6299], ["Ga", 0.7423, 0.0639, 0.55], ["O", 0.8712, 0.6441, 0.2381], ["O", 0.8304, 0.6923, 0.5876], ["O", 0.3133, 0.9124, 0.4631], ["O", 0.1737, 0.9473, 0.2813], ["O", 0.5707, 0.1829, 0.4443], ["Ga", 0.9072, 0.2093, 0.6424], ["O", 0.1227, 0.4852, 0.5006], ["H", 0.2202, 0.2162, 0.2703], ["H", 0.9095, 0.5958, 0.2181], ["H", 0.5651, 0.1255, 0.2557], ["H", 0.4385, 0.5516, 0.2935], ["H", 0.4844, 0.2709, 0.9119], ["H", 0.3846, 0.1365, 0.8789], ["H", 0.984, 0.7251, 0.8047], ["H", 0.9887, 0.1152, 0.8802]]}, "definitions": "The barrier for holes is the channel's valence edge less the insulator's, and that for electrons is the insulator's conduction edge less the channel's. By our own rule, the glass's valence edge passes over one filled level for every 20 anions, which in oxides usually puts it 0.2 to 0.7 eV under the highest, and with nitrogen can put it further. Its conduction edge passes over up to as many empty levels that are spread over fewer than ten atoms.", "run_times": ["r²SCAN and HSE06 on the channel in our DFT code, 2 runs (3 to 12 atoms): 22 to 28 s each on 16 vCPUs (AMD EPYC, Intel Xeon).", "melt, quench and vibrations of the glass with PET-MAD, 6 runs (119 atoms): 1,304 to 4,100 s each on 4 vCPUs (AMD EPYC, Intel Xeon).", "r²SCAN relaxation of the glass in our DFT code, 6 runs (119 atoms): 457 to 924 s each on 16 vCPUs (AMD EPYC, Intel Xeon).", "levels of the glass in our DFT code, once with HSE06 and twice with dielectric-dependent PBE0, 6 runs (119 atoms): 410 to 1,255 s each on 16 vCPUs (AMD EPYC, Intel Xeon).", "melt and quench of the film with PET-MAD, 16 runs (136 atoms): 1,053 to 2,653 s each on 4 vCPUs (AMD EPYC, Intel Xeon).", "relaxation of the sheet on the film with PET-MAD and D3, 16 runs (172 atoms): 337 to 1,108 s each on 4 vCPUs (AMD EPYC, Intel Xeon).", "r²SCAN+rVV10 relaxation of the stack in our DFT code, 16 runs (172 atoms): 67 to 192 s each on 16 vCPUs (AMD EPYC, Intel Xeon)."]}